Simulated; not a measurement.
{"formula": "Rb2CuTaS4", "space_group": "Fddd", "property": "orbital make-up of the electronic states", "method": {"name": "r²SCAN+rVV10, with Löwdin's projections of the states", "program": "our DFT code", "known_error": "In our tests on 61 crystals, our DFT code and VASP agreed within 0.05 eV on a centre and 1 point on a share nine times in ten, but another choice of orbitals often changes a share by 10 to 60% of itself, and typically moves a centre by 0.1 eV, or by 0.3 for an early metal's d and 0.7 for a metal's p."}, "notes": ["Our DFT code projects the states on free atoms' orbitals, made orthogonal by Löwdin's method, and our own script averages over energy, so counts and shares are approximate.", "A shell's centre is the mean energy of the middle 80% of its filled states, over all its element's atoms, and its marks are the means around their 10% and 90% points. Its count includes its share of the bonds, so a formally empty shell has one too.", "Energies are from the valence-band top, and states are counted down to −12 eV, or −17 for Rb 4p, Ta 5d and S 3p. A shell may have gaps between its marks, so its centre is a mean and needn't be a level. Weight in a distant band can pull a mark far out, and the centre too.", "The shares of the highest filled and the lowest empty state are means over any states that are degenerate with them. Those within 0.3 eV can differ, since a flatter band nearby can outweigh that state.", "The rest of the states lies in shells that aren't named, such as most elements' outer s, or in no orbital, as between the atoms. Most metals' empty p shells aren't projected on, so their neighbours' counts and shares take in part of that weight.", "These states are calculated without spin–orbit coupling, which would split Rb 4p and Ta 5d.", "The remaining notes are on the crystal's structure and ground state.", "r²SCAN+rVV10 puts Cu's and Ag's filled d levels too high, so such a compound's gap is typically 0.6 to 1.1 eV too narrow, and can close."], "structure": {"origin_choice": 2, "cell": {"a": 5.555, "b": 13.391, "c": 23.633}, "sites": [["Rb", "16g", 0.125, 0.125, 0.4467], ["Cu", "8a", 0.125, 0.125, 0.125], ["Ta", "8b", 0.125, 0.125, 0.625], ["S", "32h", 0.1182, 0.2771, 0.9296]], "relaxed_in": "r²SCAN+rVV10", "starting_structure": "a measured one from the Crystallography Open Database"}, "values": {"filled_shells": {"Rb 4p": {"electrons_per_atom": 6.0, "centre_eV": -10.55, "lower_mark_eV": -10.7, "upper_mark_eV": -10.5}, "Cu 3d": {"electrons_per_atom": 9.7, "centre_eV": -1.71, "lower_mark_eV": -3.3, "upper_mark_eV": -0.3}, "Ta 5d": {"electrons_per_atom": 3.8, "centre_eV": null, "lower_mark_eV": null, "upper_mark_eV": -1.2}, "S 3p": {"electrons_per_atom": 4.8, "centre_eV": -2.44, "lower_mark_eV": -3.9, "upper_mark_eV": -0.5}}, "shares_within_0.3_eV_of_the_valence_band_top_percent": {"S 3p": 59, "Cu 3d": 36, "Ta 5d": 1, "the rest": 3}, "shares_within_0.3_eV_of_the_conduction_band_bottom_percent": {"Ta 5d": 54, "S 3p": 27, "Cu 3d": 3, "the rest": 17}, "shares_of_the_highest_filled_state_percent": {"S 3p": 64, "Cu 3d": 33, "the rest": 2}, "shares_of_the_lowest_empty_state_percent": {"Ta 5d": 61, "S 3p": 21, "Cu 3d": 1, "the rest": 17}}, "ground_state": {"method": "r²SCAN+rVV10", "program": "our DFT code", "energy_above_hull_meV_per_atom": 0, "magnetic_order": "none"}, "notes_on_the_results": {"notes": ["Part of Ta 5d lies far down, among the s bands, which pull its lower mark down to −9.2 eV, and can pull its centre too, which comes out at −3.21 eV, so neither is given as a value.", "The highest energy at which Rb 4p holds most of the states is −10.38 eV, and the next band begins 5.50 eV above that."]}, "run_times": {"this_property": ["Our DFT code, r²SCAN+rVV10 single point with density of states (16 atoms, 5×5×5 k-mesh, 11×11×11 k-mesh for the density of states): 3.1 min on 16 vCPUs (Intel Xeon)."]}}